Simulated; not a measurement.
{"subject": "InGaZnO₄ with Sb on 6.25% of the Ga sites (7.7×10²⁰ cm⁻³)", "series": ["Dopants on 6.25% of the Ga sites of InGaZnO₄ (7.7×10²⁰ cm⁻³)", "Sb on Ga in InGaZnO₄"], "host": {"name": "InGaZnO₄", "space_group": "R3m", "conventional_vectors_ang": {"a": [-1.655, 2.867, 0.0], "b": [3.311, 0.0, 0.0], "c": [0.0, 0.0, -25.765]}, "about": "Its lattice was relaxed beforehand in our DFT code, with r²SCAN. It's a crystal with its Ga and Zn in separate layers. Real IGZO has those mixed, and in transistors is mostly amorphous.", "conduction_edge_at": "Γ", "valence_edge_at": "0.33 of the way from Γ to Z"}, "cell": {"about": "One neutral dopant in a periodic cell with the undoped lattice, so the dopants form an ordered array, all of them substitutional, with no pairs, clusters or compensating defects. It doesn't show whether so much can be dissolved, or how much of it would be active in a real sample. In particular, one neutral dopant can't form a negative DX centre by taking another's electron.", "formula": "Zn16In16Ga15O64Sb", "nearest_dopants_apart_ang": 11.5, "vectors_ang": [[-6.621, 3.823, 8.588], [6.621, 3.823, 8.588], [0.0, 7.646, -8.588]]}, "structure": {"method": "r²SCAN in VASP 6.6.1 (our patched build), on a k-mesh of 3×3×3, through Γ, with our own optimiser. PBEsol first relaxed 6 starts with no symmetry in a cell of 63 atoms: the dopant on its site, with its neighbours moved out or in, with a bond broken in either of two ways, and shaken. r²SCAN then relaxed the lowest few there, each with the symmetry that it nearly had, and the best once more with no symmetry and a bond stretched. That search was repeated in a cell of 28 atoms, where free electrons cost more, and its best form, if new, was tried too. The lowest, and up to five others that might be lower at this concentration, were then relaxed in this cell. A form with less symmetry is taken only if it's lower by about 0.03 eV. In r²SCAN, a dopant whose valence differs from the replaced atom's began with a moment, and unless one is given lost it, or was lower without it. A hybrid's own relaxation, which wasn't run, might trap a carrier that this leaves free.", "known_error": "The search can miss a lower form for a dopant with two or more spare electrons. ", "site": "Ga site, beside 5 O", "point_group": "3m", "keeps_the_site's_symmetry": true, "dopant's_move_ang": 0.04, "bonds_ang": ["O 2.100", "O 2.100", "O 2.100", "O 2.126", "O 2.154"], "the_replaced_atom's_bonds_ang": ["O 1.911", "O 1.911", "O 1.911", "O 1.954", "O 1.971"], "atoms_near_the_dopant_ang": ["Sb 0.000 0.000 0.000", "O -1.819 1.050 0.014", "O 0.000 -2.100 0.014", "O 1.819 1.050 0.014", "O 0.000 0.000 2.126", "O 0.000 0.000 -2.154", "Zn -1.721 0.993 -2.543", "Zn 0.000 -1.987 -2.543", "Zn 1.721 0.993 -2.543", "Ga 1.680 2.930 0.047", "Ga -1.697 -2.920 0.047", "Ga -1.680 2.930 0.047", "Ga -3.377 -0.010 0.047", "Ga 1.697 -2.920 0.047", "Ga 3.377 -0.010 0.047", "In -1.674 0.967 3.139", "In 0.000 -1.934 3.139", "In 1.675 0.967 3.139", "O 0.000 3.838 0.027", "O -3.324 -1.919 0.027", "O 3.323 -1.919 0.027", "O 1.657 2.888 -1.936", "O -1.672 -2.879 -1.936", "O -1.658 2.888 -1.936", "O -3.330 -0.009 -1.936", "O 1.672 -2.879 -1.936", "O 3.330 -0.009 -1.936", "O 1.644 2.869 2.008", "O -1.662 -2.858 2.008", "O -1.644 2.868 2.008", "O -3.306 -0.010 2.008", "O 1.662 -2.858 2.008", "O 3.306 -0.010 2.008"], "other_forms": [{"energy_over_it_eV": 0.12, "site": "Ga site, beside 5 O", "point_group": "m", "keeps_the_site's_symmetry": false, "dopant's_move_ang": 0.3, "bonds_ang": ["O 2.000", "O 2.000", "O 2.085", "O 2.098", "O 3.096"]}], "notes": ["Another site or form lies close, and the other methods might prefer it."]}, "lattice_strain": {"method": "r²SCAN in VASP 6.6.1 (our patched build): the doped cell's stress, less the undoped cell's and corrected for the plane waves' cutoff and the forces left on its atoms, over the host's stiffness. This is the strain that would free the cell, to first order, averaged over the dopant's orientations. It includes the free carriers' own effect. The bands below are at the undoped lattice, and the gap's further change is the undoped host's under this strain, in r²SCAN.", "known_error": "Against measured lattices, for 17 dopants in Si, Ge, diamond, GaAs, GaSb and two oxides, the median error in the strain over the dopants' density was 0.25 Å³, or 9%, with every sign right, which passed our check. In those oxides, Nb's in SrTiO₃ was 1% too large, and Sn's in In₂O₃ 37% too small. It has no layered host.", "mean_linear_strain_percent": 0.357, "by_axis_percent": {"across c": 0.384, "along c": 0.304}, "linear_strain_over_the_dopants'_density_ang3": 4.66, "gap's_further_change_eV": -0.04}, "bands": {"method": "Each method is a self-consistent run in VASP 6.6.1 (our patched build) on the structure above, with a Gaussian smearing of 0.08 eV and no spin–orbit coupling. Our own script unfolds its orbitals by projecting them on the host's Bloch states. A doped cell's band edge is where most of the weight of the host's edge state has gone, so the dopant's own states may lie in the gap beyond it. Where the dopant splits degenerate states, an edge or valley is the mean of those that fold onto one k-point of the cell. Changes are from the same cell with no dopant, and an edge's own shift is against the mean potential at the cores of the host's atoms beyond the dopant's neighbours. A share on an atom is that of the weight within all the atoms' spheres. Carriers count as free where over half of their orbital (or 35%, if that gives a whole number of them) lies on the host's few states nearest the edge, or nearly all on its nearest dozen, and the edge itself holds some. Two filled orbitals that share one such state evenly count as one. The plane waves reach 430 eV, with the PAW files Ga_d_GW, In_d_GW, O_GW, Sb_GW and Zn_GW. Levels are from the doped cell's valence edge, and their ranges are over the k-points that were run. The dopant's own are the states with over a quarter of their weight on it, within the energies that were looked at. For these levels, an edge that isn't well defined is taken as the undoped cell's, aligned by the potential at the cores, or, in a cell with no free carriers or partly filled band, as its lowest empty level, if that is higher.", "known_error": "Which of a dopant's carriers are bound, and its own levels, weren't checked against measurements, and one dopant in a cell can't be a mixture of charge states. Mo on 6.25% of In₂O₃'s In sites has no free electrons here in HSE06, though measured Mo-doped films have 2 to 5×10²⁰ cm⁻³. In our tests on F in ZnO and Al in Si, a cutoff of 620 eV with finer grids moved the meta-GGAs' change of gap, Fermi level and mass by at most 1%. For Al in 54 atoms of Si, a finer k-mesh moved HSE06's by 3%, 1% and under 1%. The array's shape matters. For 147 dopants in two shapes of cell, scaled to one concentration, r²SCAN's change of gap differed by a median of 0.012 eV (28% of it), and for one in ten by over 0.04 eV, or more than its own size. ", "r²SCAN, a meta-GGA": {"k_mesh": "3×3×3, through Γ", "spin": "It was run without spin.", "outcome": "It gives no free carriers.", "undoped_gap_eV": 1.746, "conduction_edge": {"note": "It isn't well defined, since the dopant spreads its weight over levels that lie well apart.", "split_between": [{"shift_eV": -0.542, "weight_percent": 65}, {"shift_eV": 0.696, "weight_percent": 34}]}, "valence_edge": {"shift_eV": 0.0, "weight_kept_percent": 98, "on_the_dopant_percent": 0.1}, "gap_between_the_cell's_filled_and_empty_bands_at_the_k_points_run_eV": 0.794, "conduction_band_at_the_level_that_one_electron_for_each_dopant_would_reach": {"slope_over_the_undoped_band's": 0.9, "with_only_the_seven_nearest_put_down_to_the_array": 0.88, "with_the_array's_own_slowing": 0.71, "weight_kept_percent": 76, "on_the_dopant_percent": 4.0, "mostly_in_its_shell": "s", "on_the_replaced_atom_when_undoped_percent": 1.0}, "impurity_bands_in_the_gap": [{"mean_eV": 1.57, "range_eV": [1.2, 1.65], "filled_percent": 100, "on_the_dopant_percent": 28, "on_its_neighbours_percent": 44, "can_hold_electrons": 2}], "dopant's_own_levels": [{"shell": "s", "lies": "in the gap", "mean_eV": 1.59, "range_eV": [1.5, 1.65], "filled_percent": 100, "on_the_dopant_percent": 29}], "energies_looked_at_eV": [-1.2, 5.9]}, "TASK, a meta-GGA made for band gaps": {"k_mesh": "3×3×3, through Γ", "spin": "It was run without spin.", "outcome": "It gives no free carriers.", "undoped_gap_eV": 2.672, "conduction_edge": {"note": "It isn't well defined, since the dopant spreads its weight over levels that lie well apart.", "split_between": [{"shift_eV": -0.953, "weight_percent": 43}, {"shift_eV": 0.471, "weight_percent": 56}]}, "valence_edge": {"shift_eV": 0.005, "weight_kept_percent": 98, "on_the_dopant_percent": 0.1}, "gap_between_the_cell's_filled_and_empty_bands_at_the_k_points_run_eV": 1.181, "conduction_band_at_the_level_that_one_electron_for_each_dopant_would_reach": {"slope_over_the_undoped_band's": 0.92, "with_only_the_seven_nearest_put_down_to_the_array": 0.9, "with_the_array's_own_slowing": 0.77, "weight_kept_percent": 82, "on_the_dopant_percent": 2.8, "mostly_in_its_shell": "s", "on_the_replaced_atom_when_undoped_percent": 1.1}, "impurity_bands_in_the_gap": [{"mean_eV": 1.91, "range_eV": [1.71, 1.96], "filled_percent": 100, "on_the_dopant_percent": 32, "on_its_neighbours_percent": 49, "can_hold_electrons": 2}], "dopant's_own_levels": [{"shell": "s", "lies": "in the gap", "mean_eV": 1.91, "range_eV": [1.71, 1.96], "filled_percent": 100, "on_the_dopant_percent": 32}, {"shell": "p", "lies": "in the conduction band", "mean_eV": 5.32, "range_eV": [5.06, 5.49], "filled_percent": 0, "on_the_dopant_percent": 31}], "energies_looked_at_eV": [-1.2, 6.6]}, "LAK, a meta-GGA made for gaps and bonding": {"k_mesh": "3×3×3, through Γ", "spin": "It was run without spin.", "outcome": "It gives no free carriers.", "undoped_gap_eV": 1.978, "conduction_edge": {"note": "It isn't well defined, since the dopant spreads its weight over levels that lie well apart.", "split_between": [{"shift_eV": -0.592, "weight_percent": 61}, {"shift_eV": 0.657, "weight_percent": 38}]}, "valence_edge": {"shift_eV": -0.001, "weight_kept_percent": 98, "on_the_dopant_percent": 0.1}, "gap_between_the_cell's_filled_and_empty_bands_at_the_k_points_run_eV": 0.854, "conduction_band_at_the_level_that_one_electron_for_each_dopant_would_reach": {"slope_over_the_undoped_band's": 0.9, "with_only_the_seven_nearest_put_down_to_the_array": 0.88, "with_the_array's_own_slowing": 0.71, "weight_kept_percent": 77, "on_the_dopant_percent": 4.0, "mostly_in_its_shell": "s", "on_the_replaced_atom_when_undoped_percent": 1.0}, "impurity_bands_in_the_gap": [{"mean_eV": 1.71, "range_eV": [1.39, 1.78], "filled_percent": 100, "on_the_dopant_percent": 30, "on_its_neighbours_percent": 44, "can_hold_electrons": 2}], "dopant's_own_levels": [{"shell": "s", "lies": "in the gap", "mean_eV": 1.73, "range_eV": [1.64, 1.78], "filled_percent": 100, "on_the_dopant_percent": 31}, {"shell": "p", "lies": "in the conduction band", "mean_eV": 4.94, "range_eV": [4.84, 5.07], "filled_percent": 0, "on_the_dopant_percent": 31}], "energies_looked_at_eV": [-1.2, 6.1]}, "no_result": {"HSE06": "It wasn't run in this cell."}, "agreement": "The methods agree on the number of free carriers."}, "run_times": ["PBEsol relaxation of a doped cell in VASP, 12 runs (28 to 63 atoms): 69 to 556 s each on 8 vCPUs (AMD EPYC).", "r²SCAN relaxation of a doped cell in VASP, 13 runs (28 to 112 atoms): 1,179 to 10,574 s each on 32 vCPUs (AMD EPYC, Intel Xeon).", "r²SCAN relaxation of a doped cell in VASP, 4 runs (28 atoms): 841 to 3,707 s each on 16 vCPUs (AMD EPYC).", "r²SCAN bands of the doped cell in VASP (112 atoms): 1,411 s on 32 vCPUs (AMD EPYC).", "r²SCAN bands of the undoped cell in VASP (112 atoms): 1,329 s on 32 vCPUs (Intel Xeon).", "TASK bands of the doped cell in VASP (112 atoms): 2,620 s on 32 vCPUs (AMD EPYC).", "TASK bands of the undoped cell in VASP (112 atoms): 3,031 s on 32 vCPUs (AMD EPYC).", "LAK bands of the doped cell in VASP (112 atoms): 1,973 s on 32 vCPUs (AMD EPYC).", "LAK bands of the undoped cell in VASP (112 atoms): 1,080 s on 32 vCPUs (Intel Xeon).", "r²SCAN stress of the doped cell in VASP (112 atoms): 2,565 s on 32 vCPUs (AMD EPYC).", "r²SCAN stress of the undoped cell in VASP (112 atoms): 1,818 s on 32 vCPUs (AMD EPYC)."]}